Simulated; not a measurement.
{"formula": "ZrSiO4", "space_group": "I4_1/a", "property": "point defect", "of": {"defect": "Mn on Zr's site"}, "method": {"name": "HSE06 supercell at one k-point, with the atoms held where r²SCAN left them after a search in PBEsol, and corrected for its size", "program": "VASP 6.6.1, with our DFT code for the band gap and the permittivities, and pydefect 0.10.1 for the correction", "known_error": "Twelve levels of V to Ni in five semiconductors, none an oxide or halide, lay 0.2 eV too near the valence band on average and up to 0.75."}, "notes": ["Charges from +3 to −3 were calculated, in a supercell of 96 atoms whose images lie 9.5 Å apart. There, at one mean-value k-point, away from Γ, VASP relaxed 38 defect structures with PBEsol, and then, with r²SCAN, the best at each charge that the defect held. A relaxation stops, often at its first step in the second functional, once it is predicted to gain under 4 meV more in the first or 8 meV in the second, and that gain is counted. One that runs out of steps may have up to 50 meV left. The size correction (after Kumagai and Oba) uses a static permittivity of 13.6 to 15.6 by axis.", "Only the nearest neighbours are listed, so longer bonds may be left out.", "The remaining notes are on the crystal's structure and ground state.", "The measured crystal that matches it was made under high pressure, and may be only metastable at normal pressure.", "A real form can lie above another if it is made at high pressure or temperature. DFT can also misrank two forms, as r²SCAN puts rutile above anatase, and hcp Co above bcc.", "The gap in r²SCAN is typically 20 to 30% too narrow, by our tests."], "caution": "Some of these results are doubtful; see the notes after them.", "structure": {"origin_choice": 2, "cell": {"a": 4.739, "c": 10.534}, "sites": [["Zr", "4a", 0, 0.25, 0.125], ["Si", "4b", 0, 0.25, 0.625], ["O", "16f", 0.1569, 0.0087, 0.2977]], "relaxed_in": "r²SCAN", "starting_structure": "a measured one from the Crystallography Open Database"}, "values": {"host_band_gap_eV": 5.98, "stable_charges": [2, 1, 0, -1, -2], "transition_levels": [{"charges": "+2/+1", "above_valence_band_eV": 0.28, "below_conduction_band_eV": 5.7}, {"charges": "+1/0", "above_valence_band_eV": 0.39, "below_conduction_band_eV": 5.59}, {"charges": "0/-1", "above_valence_band_eV": 1.08, "below_conduction_band_eV": 4.9}, {"charges": "-1/-2", "above_valence_band_eV": 2.21, "below_conduction_band_eV": 3.77}]}, "ground_state": {"method": "r²SCAN", "program": "our DFT code", "energy_above_hull_meV_per_atom": 69, "magnetic_order": "none"}, "notes_on_the_results": {"notes": ["VASP then ran HSE06 on five of the defect's structures and on the perfect cell, with the atoms held. Those are the states that were stable in r²SCAN or might become so, and the hybrid hasn't tested any other charge. The valence-band top is the perfect cell's highest level, moved by r²SCAN's step from its k-point to the true top, and the gap of 6.0 eV is HSE06's by our DFT code.", "As the Fermi level rises through the gap, the defect's charge goes from +2 to +1, then 0, then −1, then −2. (+2/+1) lies 0.28 eV above the valence-band top and 5.70 eV below the conduction-band bottom. (+1/0) lies 0.39 eV above the valence-band top and 5.59 eV below the conduction-band bottom. (0/−1) lies 1.08 eV above the valence-band top and 4.90 eV below the conduction-band bottom. (−1/−2) lies 2.21 eV above the valence-band top and 3.77 eV below the conduction-band bottom.", "Counting from the valence-band top, the study from r²SCAN's energies, in the same gap, has (+2/+1) at 0.54 eV; (+1/0) at 0.85 eV; (0/−1) at 1.78 eV; (−1/−2) at 2.68 eV.", "At a charge of +2, with three unpaired electrons and 61% of the atoms' spin on one Mn, it has 6 O at 1.86 to 2.28 Å, where Zr had 8 O at 2.15 to 2.27 Å (of which 2 O are now 2.76 to 2.79 Å away), and lies 0.5 Å off the site. At a charge of +1, with four unpaired electrons and 73% of the atoms' spin on one Mn, it has 6 O at 1.90 to 2.24 Å, where Zr had 8 O at 2.15 to 2.27 Å (of which 2 O are now 2.73 Å away), and lies 0.5 Å off the site. At a charge of 0, with three unpaired electrons and 90% of the atoms' spin on one Mn, it has 6 O at 1.93 to 2.18 Å, where Zr had 8 O at 2.15 to 2.27 Å (of which 2 O are now 2.72 Å away), and lies 0.4 Å off the site. At a charge of −1, with four unpaired electrons and 95% of the atoms' spin on one Mn, it has 6 O at 1.98 to 2.22 Å, where Zr had 8 O at 2.15 to 2.27 Å (of which 2 O are now 2.58 Å away), and lies 0.3 Å off the site. At a charge of −2, with five unpaired electrons and 97% of the atoms' spin on one Mn, it has 8 O at 2.22 to 2.36 Å, where Zr had 8 O at 2.15 to 2.27 Å.", "At a charge of +2, HSE06 leaves a force of 1.2 eV/Å, net of any in the perfect cell, on an atom, so that state might gain up to some tenths of an eV by relaxing.", "Where Mn has a partly filled d or f shell, its levels are less sure, since its structures and spins are r²SCAN's, and a hybrid too can misplace such a shell. That near the valence-band top, and at so high a charge, (+2/+1) may not lie in the gap at all, given the error of the correction for the cell's size.", "The charge +1 is stable by only 0.05 eV, which is within this method's error, so it may not be stable at all. In the study in r²SCAN, the last hole at a charge of +2 is bound hardly more deeply, if at all, than one that traps itself in the perfect crystal, which gains 0.44 eV with its self-interaction avoided. So it may belong or pass to the host, and that charge may not be stable. HSE06 often makes so wide a gap too narrow, by a few tenths of an eV or, in the widest, by over 2 eV, so levels may lie further from one edge or both than is given, and one just inside the true gap may be missed.", "The remaining notes are on the crystal's structure and ground state.", "The crystal lies 69 meV per atom above another structure of this formula, a measured one (COD 9005518) in space group I4_1/amd."]}, "run_times": {"this_property": ["Our DFT code, r²SCAN single point (12 atoms, 75 k-points): 5 s on 4 vCPUs (AMD EPYC).", "Our DFT code, HSE06 single point with band energies (12 atoms, 4×4×4 k-mesh, bands at 2 k-points): 21 s on 16 vCPUs (AMD EPYC).", "Our DFT code, r²SCAN single point with band energies (12 atoms, 147 k-points, bands at 4 k-points): 6 s on 4 vCPUs (AMD EPYC).", "Our DFT code, r²SCAN DFPT Γ-point phonons, permittivity and Born charges with their ground state (12 atoms, 75 k-points, further k-points of its own for the field's response): 12 s on 16 vCPUs (AMD EPYC).", "pydefect, finite-size charge corrections, 46 runs: 2 to 4 s each on 4 vCPUs, summing to 1.9 min.", "Its runs, timed or not, include those on the perfect crystal, and the semilocal search for the defect's structures."]}}